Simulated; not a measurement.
{"formula": "KAu(IO3)4", "space_group": "C2", "property": "elastic stiffness", "method": {"name": "r²SCAN, from the stresses under strains of about 1% with the atoms relaxed, at 0 K", "program": "dft", "known_error": "In our tests of r²SCAN on semiconductors and insulators without moments, the bulk modulus was typically 6% from the measured one (167 crystals), and the shear modulus 4%, mostly too high (57)."}, "notes": ["The constants are the independent ones, in Voigt's notation, with x along a and y in the plane of a and b.", "The first three moduli are a polycrystal's, as Hill's means of Reuss's and Voigt's bounds, and they give the sound speeds and the Debye temperature. The hydrostatic bulk modulus is a single crystal's, in the limit of zero pressure. The minimum conductivity is Cahill's estimate of what vibrations alone would carry in the same solid fully disordered, at high temperature, and isn't the crystal's.", "An elastically stable crystal can still have unstable vibrations.", "The values leave out spin–orbit coupling.", "The remaining notes are on the crystal's structure and ground state.", "In our tests on compounds of Rh, Ir, Pd, Pt or Au with oxygen or a halogen, the gap in r²SCAN was typically 30 to 50% narrower than HSE06's, which may itself be too wide."], "structure": {"cell": {"a": 13.477, "b": 5.485, "c": 8.373, "beta": 108.96}, "sites": [["K", "2a", 0, -0.008, 0], ["Au", "2b", 0, 0.8187, 0.5], ["I", "4c", 0.1533, 0.506, 0.3423], ["I", "4c", 0.1786, 0.5553, 0.8341], ["O", "4c", 0.0263, 0.4297, 0.1983], ["O", "4c", 0.1029, 0.8366, 0.7308], ["O", "4c", 0.1177, 0.82, 0.4043], ["O", "4c", 0.15, 0.3466, 0.5291], ["O", "4c", 0.1984, 0.1473, 0.1888], ["O", "4c", 0.1962, 0.6819, 0.0409]], "relaxed_in": "r²SCAN", "starting_structure": "a calculated one from the Materials Project"}, "values": {"bulk_modulus_GPa": 21.5, "shear_modulus_GPa": 14.7, "young_modulus_GPa": 35.9, "poisson_ratio": 0.22, "elastically_stable": true, "elastic_constants_GPa": {"C11": 50.4, "C12": 11.3, "C13": 7.8, "C22": 27.4, "C23": 16.1, "C33": 52.2, "C44": 14.2, "C55": 21.7, "C66": 13.7, "C15": -1.2, "C25": -5.5, "C35": 8.1, "C46": -1.8}, "density_g_per_cm3": 5.31, "hydrostatic_bulk_modulus_GPa": 20.8, "bulk_modulus_bounds_GPa": [20.8, 22.3], "shear_modulus_bounds_GPa": [13.2, 16.2], "universal_anisotropy_index": 1.2, "bulk_over_shear_modulus": 1.46, "young_moduli_along_x_y_z_GPa": [45.7, 18.0, 36.5], "linear_compressibilities_along_x_y_z_per_TPa": [12.5, 27.5, 8.08], "longitudinal_sound_speed_km_per_s": 2.78, "transverse_sound_speed_km_per_s": 1.66, "mean_sound_speed_km_per_s": 1.84, "debye_temperature_K": 216, "minimum_lattice_thermal_conductivity_W_per_m_K": 0.53}, "ground_state": {"method": "r²SCAN", "program": "dft", "energy_above_hull_meV_per_atom": 0, "magnetic_order": "none"}, "run_times": {"this_property": ["r²SCAN relaxation in a fixed cell for the elastic constants, 9 runs (18 atoms, 72 k-points): from 16 s (3 steps) to 50 s (7 steps) on 16 vCPUs (AMD EPYC), summing to 5.8 min."]}}